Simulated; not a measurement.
{"series": "On ScF₃(100) at its fivefold site, one Sc atom takes 3 of an anionic ligand in exchange for the surface's halide", "what_changes": "the ligand", "about": "These values are gathered from the members' own records, and the series may have further members that aren't given here. A pair of members is compared in the methods that have both. The methods disagree on it if two put it in opposite orders, each by more than any stated margin, and it's otherwise too close to tell if one is within that margin. Signs are counted likewise. A percentage is null where the mean size is within the margin. Agreement between methods doesn't show that they're right.", "quantities": [{"quantity": "the energy to take up the last ligand from its acid, in eV", "methods_and_checks": ["A model of a step in thermal atomic layer etching. Materials and reagents are varied systematically, so this pair needn't be a known or workable etch. Each value is the energy of its equation's right side less the left, so a large positive one is a very unfavourable step. What isn't in square brackets is a gas. Each gas is the one written molecule, though some would condense or form dimers, as those of Al and Ga do strongly. Plane-wave PAW DFT, with no zero-point terms. Learned potentials proposed the structures, r²SCAN+rVV10 converged them, and any other method is a single point on those. RPBE has no dispersion term, so can put a state that dispersion binds, as it does a large adsorbed molecule, far too high. This sort missed our check against the temperatures at which chlorosilanes and TiCl₄ begin to etch fluoride powders, which tests only an order. Over 17 cases, the energy of an atom's whole removal from one flat face in r²SCAN+rVV10 put 28 of 38 like pairs (74%) in the measured order, where the mark was 75% and chance gives 50%. Those cases rest on seven slabs, and no other ligand or sort of surface was tested. With two or more ligands on the atom, one search alone can miss a far lower form. "], "members": [{"member": "Br", "note": "[Sc with 2 Br] + HBr → [Sc with 3 Br] + HF. By a learned potential, the surface with 3 Br on its Sc atom and 3 F fewer is metastable by about 0.6 eV. Its own record lists a doubt.", "r²SCAN+rVV10": 0.58, "HSE06-D3(BJ)": 0.57, "rev-vdW-DF2": 0.72, "RPBE": 1.12, "ωB97M-V": 0.57}, {"member": "CF₃COO", "note": "[Sc with 2 CF₃COO] + CF₃COOH → [Sc with 3 CF₃COO] + HF. By a learned potential, the surface with 3 CF₃COO on its Sc atom and 3 F fewer is metastable by about 0.8 eV. Its own record lists a doubt.", "r²SCAN+rVV10": -0.15, "HSE06-D3(BJ)": 0.14, "rev-vdW-DF2": 0.12, "RPBE": 1.06, "ωB97M-V": -0.16}, {"member": "CH₃", "note": "No reliable value was found."}, {"member": "CH₃COO", "note": "[Sc with 2 CH₃COO] + CH₃COOH → [Sc with 3 CH₃COO] + HF. By a learned potential, the surface with 3 CH₃COO on its Sc atom and 3 F fewer is metastable by about 0.8 eV. Its own record lists a doubt.", "r²SCAN+rVV10": 0.17, "HSE06-D3(BJ)": 0.33, "rev-vdW-DF2": 0.37, "RPBE": 1.17, "ωB97M-V": 0.16}, {"member": "Cl", "note": "[Sc with 2 Cl] + HCl → [Sc with 3 Cl] + HF. By a learned potential, the surface with 3 Cl on its Sc atom and 3 F fewer is metastable by about 0.4 eV. Its own record lists a doubt.", "r²SCAN+rVV10": 0.47, "HSE06-D3(BJ)": 0.5, "rev-vdW-DF2": 0.58, "RPBE": 0.94, "ωB97M-V": 0.45}, {"member": "C₂H₅", "note": "[Sc with 2 C₂H₅] + C₂H₆ → [Sc with 3 C₂H₅] + HF. With 2 C₂H₅, a form with a ligand on a neighbouring atom may lie lower. With 3 C₂H₅, a form with a ligand on a neighbouring atom may lie lower. Its own record lists a doubt.", "r²SCAN+rVV10": 3.17, "HSE06-D3(BJ)": 3.18, "rev-vdW-DF2": 3.18, "RPBE": 3.77, "ωB97M-V": 3.2}, {"member": "HCOO", "note": "[Sc with 2 HCOO] + HCOOH → [Sc with 3 HCOO] + HF. By a learned potential, the surface with 3 HCOO on its Sc atom and 3 F fewer is metastable by about 1.1 eV. Its own record lists a doubt.", "r²SCAN+rVV10": 0.06, "HSE06-D3(BJ)": 0.23, "rev-vdW-DF2": 0.23, "RPBE": 0.82, "ωB97M-V": 0.05}, {"member": "I", "note": "[Sc with 2 I] + HI → [Sc with 3 I] + HF. By a learned potential, the surface with 3 I on its Sc atom and 3 F fewer is metastable by about 1.1 eV. Its own record lists a doubt.", "r²SCAN+rVV10": 0.93, "HSE06-D3(BJ)": 0.84, "rev-vdW-DF2": 1.08, "RPBE": 1.55, "ωB97M-V": 0.9}, {"member": "Me₂amd", "note": "[Sc with 2 Me₂amd] + H(Me₂amd) → [Sc with 3 Me₂amd] + HF. With 3 Me₂amd, the Sc atom has moved 3.4 Å from its site, and is already partly removed. Me₂amd is N,N'-dimethylacetamidinate. By a learned potential, the surface with 3 Me₂amd on its Sc atom and 3 F fewer is metastable by about 1.3 eV. Its own record lists a doubt.", "r²SCAN+rVV10": 0.75, "HSE06-D3(BJ)": 1.17, "rev-vdW-DF2": 0.94, "RPBE": 2.71, "ωB97M-V": 0.8}, {"member": "NH₂", "note": "[Sc with 2 NH₂] + NH₃ → [Sc with 3 NH₂] + HF. With 3 NH₂, 1 NH₂ lies under the surface, and no way there was calculated. So that state's energy isn't that of binding on top. By a learned potential, the surface with 3 NH₂ on its Sc atom and 3 F fewer is metastable by about 0.3 eV. Its own record lists a doubt.", "r²SCAN+rVV10": 1.49, "HSE06-D3(BJ)": 1.43, "rev-vdW-DF2": 1.45, "RPBE": 1.72, "ωB97M-V": 1.5}, {"member": "NMe₂", "note": "[Sc with 2 NMe₂] + HNMe₂ → [Sc with 3 NMe₂] + HF. With 3 NMe₂, the Sc atom has moved 3.3 Å from its site, and is already partly removed. NMe₂ is dimethylamide. By a learned potential, the surface with 2 NMe₂ on its Sc atom and 2 F fewer is metastable by about 0.5 eV. Its own record lists a doubt.", "r²SCAN+rVV10": 1.61, "HSE06-D3(BJ)": 1.68, "rev-vdW-DF2": 1.48, "RPBE": 1.83, "ωB97M-V": 1.68}, {"member": "OCH₃", "note": "[Sc with 2 OCH₃] + CH₃OH → [Sc with 3 OCH₃] + HF. By a learned potential, the surface with 3 OCH₃ on its Sc atom and 3 F fewer is metastable by about 0.4 eV. Its own record lists a doubt.", "r²SCAN+rVV10": 0.77, "HSE06-D3(BJ)": 0.92, "rev-vdW-DF2": 0.83, "RPBE": 1.37, "ωB97M-V": 0.75}, {"member": "OH", "note": "[Sc with 2 OH] + H₂O → [Sc with 3 OH] + HF. With 2 OH, 1 OH lies under the surface, and no way there was calculated. So that state's energy isn't that of binding on top. With 3 OH, 1 OH lies under the surface, and no way there was calculated. So that state's energy isn't that of binding on top. Its own record lists a doubt.", "r²SCAN+rVV10": 0.6, "HSE06-D3(BJ)": 0.58, "rev-vdW-DF2": 0.58, "RPBE": 0.67, "ωB97M-V": 0.6}, {"member": "OiPr", "note": "[Sc with 2 OiPr] + iPrOH → [Sc with 3 OiPr] + HF. With 3 OiPr, the Sc atom has moved 3.6 Å from its site, and is already partly removed. OiPr is isopropoxide. By a learned potential, the surface with 3 OiPr on its Sc atom and 3 F fewer is metastable by about 0.7 eV. Its own record lists a doubt.", "r²SCAN+rVV10": 0.74, "HSE06-D3(BJ)": 0.88, "rev-vdW-DF2": 0.79, "RPBE": 1.67, "ωB97M-V": 0.73}, {"member": "SCH₃", "note": "[Sc with 2 SCH₃] + CH₃SH → [Sc with 3 SCH₃] + HF. By a learned potential, the surface with 3 SCH₃ on its Sc atom and 3 F fewer is metastable by about 0.3 eV. Its own record lists a doubt.", "r²SCAN+rVV10": 1.15, "HSE06-D3(BJ)": 1.08, "rev-vdW-DF2": 1.22, "RPBE": 1.81, "ωB97M-V": 1.17}, {"member": "acac", "note": "[Sc with 2 acac] + Hacac → [Sc with 3 acac] + HF. With 3 acac, the Sc atom has moved 3.4 Å from its site, and is already partly removed. acac is acetylacetonate. By a learned potential, the surface with 3 acac on its Sc atom and 3 F fewer is metastable by about 2.7 eV. Its own record lists a doubt.", "r²SCAN+rVV10": 1.13, "HSE06-D3(BJ)": 1.21, "rev-vdW-DF2": 1.13, "RPBE": 1.92, "ωB97M-V": 1.06}, {"member": "acnac", "note": "[Sc with 2 acnac] + Hacnac → [Sc with 3 acnac] + HF. With 3 acnac, the Sc atom has moved 3.1 Å from its site, and is already partly removed. acnac is 4-iminopent-2-en-2-olate. By a learned potential, the surface with 3 acnac on its Sc atom and 3 F fewer is metastable by about 1.7 eV. Its own record lists a doubt.", "r²SCAN+rVV10": 0.85, "HSE06-D3(BJ)": 1.0, "rev-vdW-DF2": 0.92, "RPBE": 2.12, "ωB97M-V": 0.82}, {"member": "dmae", "note": "[Sc with 2 dmae] + Hdmae → [Sc with 3 dmae] + HF. With 2 dmae, 1 of the surface's own F has gone to a new site, and that state's energy includes this, on which the methods can differ much. With 3 dmae, 2 of the surface's own F have gone to new sites, and that state's energy includes this, on which the methods can differ much. dmae is 2-dimethylaminoethoxide. By a learned potential, the surface with 2 dmae on its Sc atom and 2 F fewer is metastable by about 0.3 eV. Its own record lists a doubt.", "r²SCAN+rVV10": -0.35, "HSE06-D3(BJ)": -0.27, "rev-vdW-DF2": -0.16, "RPBE": 1.18, "ωB97M-V": -0.39}, {"member": "tfac", "note": "[Sc with 2 tfac] + Htfac → [Sc with 3 tfac] + HF. With 3 tfac, the Sc atom has moved 2.8 Å from its site, and is already partly removed. tfac is trifluoroacetylacetonate. By a learned potential, the surface with 3 tfac on its Sc atom and 3 F fewer is metastable by about 2.7 eV. Its own record lists a doubt.", "r²SCAN+rVV10": 0.84, "HSE06-D3(BJ)": 1.04, "rev-vdW-DF2": 1.01, "RPBE": 1.73, "ωB97M-V": 0.86}], "agreement": {"margin": 0.03, "all methods but RPBE": {"on_each_member's_sign": {"agree": 17, "disagree": 1}, "on_each_pair's_order": {"agree": 137, "disagree": 9, "too_close_to_tell": 7}}, "all methods": {"on_each_member's_sign": {"agree": 16, "disagree": 2}, "on_each_pair's_order": {"agree": 112, "disagree": 34, "too_close_to_tell": 7}}, "HSE06-D3(BJ) against r²SCAN+rVV10": {"on_each_member's_sign": {"agree": 17, "disagree": 1}, "on_each_pair's_order": {"agree": 139, "disagree": 8, "too_close_to_tell": 6}, "mean_difference": 0.0944, "mean_absolute_difference_as_percent_of_the_mean_size": 13.9, "mean_absolute_difference_in_changes_between_members_as_percent_of_their_mean_size": 18.2}, "rev-vdW-DF2 against r²SCAN+rVV10": {"on_each_member's_sign": {"agree": 17, "disagree": 1}, "on_each_pair's_order": {"agree": 144, "disagree": 0, "too_close_to_tell": 9}, "mean_difference": 0.0922, "mean_absolute_difference_as_percent_of_the_mean_size": 12.9, "mean_absolute_difference_in_changes_between_members_as_percent_of_their_mean_size": 14.5}, "ωB97M-V against r²SCAN+rVV10": {"on_each_member's_sign": {"agree": 18, "disagree": 0}, "on_each_pair's_order": {"agree": 146, "disagree": 0, "too_close_to_tell": 7}, "mean_difference": -0.00333, "mean_absolute_difference_as_percent_of_the_mean_size": 2.9, "mean_absolute_difference_in_changes_between_members_as_percent_of_their_mean_size": 4.5}, "RPBE against r²SCAN+rVV10": {"on_each_member's_sign": {"agree": 16, "disagree": 2}, "on_each_pair's_order": {"agree": 114, "disagree": 30, "too_close_to_tell": 9}, "mean_difference": 0.797, "mean_absolute_difference_as_percent_of_the_mean_size": 90.8, "mean_absolute_difference_in_changes_between_members_as_percent_of_their_mean_size": 65.3}}}, {"quantity": "the energy for the atom to leave with its ligands, in eV", "methods_and_checks": ["A model of a step in thermal atomic layer etching. Materials and reagents are varied systematically, so this pair needn't be a known or workable etch. Each value is the energy of its equation's right side less the left, so a large positive one is a very unfavourable step. What isn't in square brackets is a gas. Each gas is the one written molecule, though some would condense or form dimers, as those of Al and Ga do strongly. Plane-wave PAW DFT, with no zero-point terms. Learned potentials proposed the structures, r²SCAN+rVV10 converged them, and any other method is a single point on those. RPBE has no dispersion term, so can put a state that dispersion binds, as it does a large adsorbed molecule, far too high. This sort missed our check against the temperatures at which chlorosilanes and TiCl₄ begin to etch fluoride powders, which tests only an order. Over 17 cases, the energy of an atom's whole removal from one flat face in r²SCAN+rVV10 put 28 of 38 like pairs (74%) in the measured order, where the mark was 75% and chance gives 50%. Those cases rest on seven slabs, and no other ligand or sort of surface was tested. With two or more ligands on the atom, one search alone can miss a far lower form. "], "members": [{"member": "Br", "note": "[Sc with 3 Br] → [vacancy] + ScBr₃. By a learned potential, the surface with 3 Br on its Sc atom and 3 F fewer is metastable by about 0.6 eV. In r²SCAN+rVV10 the vacancy can heal by 0.5 eV. Its own record lists a doubt.", "r²SCAN+rVV10": 4.77, "HSE06-D3(BJ)": 5.11, "rev-vdW-DF2": 4.23, "RPBE": 2.95, "ωB97M-V": 4.94}, {"member": "CF₃COO", "note": "[Sc with 3 CF₃COO] → [vacancy] + Sc(CF₃COO)₃. By a learned potential, the surface with 3 CF₃COO on its Sc atom and 3 F fewer is metastable by about 0.8 eV. In r²SCAN+rVV10 the vacancy can heal by 0.5 eV. Its own record lists a doubt.", "r²SCAN+rVV10": 5.75, "HSE06-D3(BJ)": 5.79, "rev-vdW-DF2": 5.06, "RPBE": 3.09, "ωB97M-V": 5.86}, {"member": "CH₃", "note": "No reliable value was found."}, {"member": "CH₃COO", "note": "[Sc with 3 CH₃COO] → [vacancy] + Sc(CH₃COO)₃. By a learned potential, the surface with 3 CH₃COO on its Sc atom and 3 F fewer is metastable by about 0.8 eV. In r²SCAN+rVV10 the vacancy can heal by 0.5 eV. Its own record lists a doubt.", "r²SCAN+rVV10": 5.44, "HSE06-D3(BJ)": 5.68, "rev-vdW-DF2": 4.89, "RPBE": 3.12, "ωB97M-V": 5.58}, {"member": "Cl", "note": "[Sc with 3 Cl] → [vacancy] + ScCl₃. By a learned potential, the surface with 3 Cl on its Sc atom and 3 F fewer is metastable by about 0.4 eV. In r²SCAN+rVV10 the vacancy can heal by 0.5 eV. Its own record lists a doubt.", "r²SCAN+rVV10": 4.86, "HSE06-D3(BJ)": 5.12, "rev-vdW-DF2": 4.36, "RPBE": 3.2, "ωB97M-V": 5.0}, {"member": "C₂H₅", "note": "[Sc with 3 C₂H₅] → [vacancy] + Sc(C₂H₅)₃. With 3 C₂H₅, a form with a ligand on a neighbouring atom may lie lower. In r²SCAN+rVV10 the vacancy can heal by 0.5 eV. Its own record lists a doubt.", "r²SCAN+rVV10": 4.49, "HSE06-D3(BJ)": 4.63, "rev-vdW-DF2": 4.03, "RPBE": 2.35, "ωB97M-V": 4.44}, {"member": "HCOO", "note": "[Sc with 3 HCOO] → [vacancy] + Sc(HCOO)₃. By a learned potential, the surface with 3 HCOO on its Sc atom and 3 F fewer is metastable by about 1.1 eV. In r²SCAN+rVV10 the vacancy can heal by 0.5 eV. Its own record lists a doubt.", "r²SCAN+rVV10": 5.61, "HSE06-D3(BJ)": 5.82, "rev-vdW-DF2": 5.11, "RPBE": 3.76, "ωB97M-V": 5.74}, {"member": "I", "note": "[Sc with 3 I] → [vacancy] + ScI₃. By a learned potential, the surface with 3 I on its Sc atom and 3 F fewer is metastable by about 1.1 eV. In r²SCAN+rVV10 the vacancy can heal by 0.5 eV. Its own record lists a doubt.", "r²SCAN+rVV10": 4.61, "HSE06-D3(BJ)": 5.09, "rev-vdW-DF2": 4.06, "RPBE": 2.6, "ωB97M-V": 4.85}, {"member": "Me₂amd", "note": "[Sc with 3 Me₂amd] → [vacancy] + Sc(Me₂amd)₃. With 3 Me₂amd, the Sc atom has moved 3.4 Å from its site, and is already partly removed. By a learned potential, the surface with 3 Me₂amd on its Sc atom and 3 F fewer is metastable by about 1.3 eV. In r²SCAN+rVV10 the vacancy can heal by 0.5 eV. Its own record lists a doubt.", "r²SCAN+rVV10": 4.18, "HSE06-D3(BJ)": 4.02, "rev-vdW-DF2": 3.6, "RPBE": 0.47, "ωB97M-V": 4.17}, {"member": "NH₂", "note": "[Sc with 3 NH₂] → [vacancy] + Sc(NH₂)₃. With 3 NH₂, 1 NH₂ lies under the surface, and no way there was calculated. So that state's energy isn't that of binding on top. By a learned potential, the surface with 3 NH₂ on its Sc atom and 3 F fewer is metastable by about 0.3 eV. In r²SCAN+rVV10 the vacancy can heal by 0.5 eV. Its own record lists a doubt.", "r²SCAN+rVV10": 5.45, "HSE06-D3(BJ)": 5.88, "rev-vdW-DF2": 5.14, "RPBE": 4.39, "ωB97M-V": 5.49}, {"member": "NMe₂", "note": "[Sc with 3 NMe₂] → [vacancy] + Sc(NMe₂)₃. With 3 NMe₂, the Sc atom has moved 3.3 Å from its site, and is already partly removed. By a learned potential, the surface with 3 NMe₂ on its Sc atom and 3 F fewer is metastable by about 0.3 eV. In r²SCAN+rVV10 the vacancy can heal by 0.5 eV. Its own record lists a doubt.", "r²SCAN+rVV10": 4.9, "HSE06-D3(BJ)": 5.06, "rev-vdW-DF2": 4.5, "RPBE": 2.89, "ωB97M-V": 4.96}, {"member": "OCH₃", "note": "[Sc with 3 OCH₃] → [vacancy] + Sc(OCH₃)₃. By a learned potential, the surface with 3 OCH₃ on its Sc atom and 3 F fewer is metastable by about 0.4 eV. In r²SCAN+rVV10 the vacancy can heal by 0.5 eV. Its own record lists a doubt.", "r²SCAN+rVV10": 5.03, "HSE06-D3(BJ)": 5.15, "rev-vdW-DF2": 4.61, "RPBE": 3.33, "ωB97M-V": 5.11}, {"member": "OH", "note": "[Sc with 3 OH] → [vacancy] + Sc(OH)₃. With 3 OH, 1 OH lies under the surface, and no way there was calculated. So that state's energy isn't that of binding on top. In r²SCAN+rVV10 the vacancy can heal by 0.5 eV. Its own record lists a doubt.", "r²SCAN+rVV10": 5.39, "HSE06-D3(BJ)": 5.74, "rev-vdW-DF2": 5.09, "RPBE": 4.57, "ωB97M-V": 5.39}, {"member": "OiPr", "note": "[Sc with 3 OiPr] → [vacancy] + Sc(OiPr)₃. With 3 OiPr, the Sc atom has moved 3.6 Å from its site, and is already partly removed. By a learned potential, the surface with 3 OiPr on its Sc atom and 3 F fewer is metastable by about 0.7 eV. In r²SCAN+rVV10 the vacancy can heal by 0.5 eV. Its own record lists a doubt.", "r²SCAN+rVV10": 5.23, "HSE06-D3(BJ)": 5.34, "rev-vdW-DF2": 4.68, "RPBE": 2.46, "ωB97M-V": 5.28}, {"member": "SCH₃", "note": "[Sc with 3 SCH₃] → [vacancy] + Sc(SCH₃)₃. By a learned potential, the surface with 3 SCH₃ on its Sc atom and 3 F fewer is metastable by about 0.3 eV. In r²SCAN+rVV10 the vacancy can heal by 0.5 eV. Its own record lists a doubt.", "r²SCAN+rVV10": 5.56, "HSE06-D3(BJ)": 6.0, "rev-vdW-DF2": 5.05, "RPBE": 3.49, "ωB97M-V": 5.73}, {"member": "acac", "note": "[Sc with 3 acac] → [vacancy] + Sc(acac)₃. With 3 acac, the Sc atom has moved 3.4 Å from its site, and is already partly removed. By a learned potential, the surface with 3 acac on its Sc atom and 3 F fewer is metastable by about 2.7 eV. In r²SCAN+rVV10 the vacancy can heal by 0.5 eV. Its own record lists a doubt.", "r²SCAN+rVV10": 3.44, "HSE06-D3(BJ)": 3.55, "rev-vdW-DF2": 2.99, "RPBE": 0.51, "ωB97M-V": 3.51}, {"member": "acnac", "note": "[Sc with 3 acnac] → [vacancy] + Sc(acnac)₃. With 3 acnac, the Sc atom has moved 3.1 Å from its site, and is already partly removed. By a learned potential, the surface with 3 acnac on its Sc atom and 3 F fewer is metastable by about 1.7 eV. In r²SCAN+rVV10 the vacancy can heal by 0.5 eV. Its own record lists a doubt.", "r²SCAN+rVV10": 3.8, "HSE06-D3(BJ)": 3.88, "rev-vdW-DF2": 3.29, "RPBE": 0.46, "ωB97M-V": 3.88}, {"member": "dmae", "note": "[Sc with 3 dmae] → [vacancy] + Sc(dmae)₃. With 3 dmae, 2 of the surface's own F have gone to new sites, and that state's energy includes this, on which the methods can differ much. In r²SCAN+rVV10 the vacancy can heal by 0.5 eV. Its own record lists a doubt.", "r²SCAN+rVV10": 6.54, "HSE06-D3(BJ)": 6.9, "rev-vdW-DF2": 5.94, "RPBE": 3.6, "ωB97M-V": 6.72}, {"member": "tfac", "note": "[Sc with 3 tfac] → [vacancy] + Sc(tfac)₃. With 3 tfac, the Sc atom has moved 2.8 Å from its site, and is already partly removed. By a learned potential, the surface with 3 tfac on its Sc atom and 3 F fewer is metastable by about 2.7 eV. In r²SCAN+rVV10 the vacancy can heal by 0.5 eV. Its own record lists a doubt.", "r²SCAN+rVV10": 3.45, "HSE06-D3(BJ)": 3.35, "rev-vdW-DF2": 2.81, "RPBE": 0.34, "ωB97M-V": 3.46}], "agreement": {"margin": 0.03, "all methods but RPBE": {"on_each_member's_sign": {"agree": 18, "disagree": 0}, "on_each_pair's_order": {"agree": 133, "disagree": 11, "too_close_to_tell": 9}}, "all methods": {"on_each_member's_sign": {"agree": 18, "disagree": 0}, "on_each_pair's_order": {"agree": 116, "disagree": 28, "too_close_to_tell": 9}}, "HSE06-D3(BJ) against r²SCAN+rVV10": {"on_each_member's_sign": {"agree": 18, "disagree": 0}, "on_each_pair's_order": {"agree": 138, "disagree": 7, "too_close_to_tell": 8}, "mean_difference": 0.201, "mean_absolute_difference_as_percent_of_the_mean_size": 4.7, "mean_absolute_difference_in_changes_between_members_as_percent_of_their_mean_size": 22.1}, "rev-vdW-DF2 against r²SCAN+rVV10": {"on_each_member's_sign": {"agree": 18, "disagree": 0}, "on_each_pair's_order": {"agree": 141, "disagree": 5, "too_close_to_tell": 7}, "mean_difference": -0.503, "mean_absolute_difference_as_percent_of_the_mean_size": 10.2, "mean_absolute_difference_in_changes_between_members_as_percent_of_their_mean_size": 12.3}, "ωB97M-V against r²SCAN+rVV10": {"on_each_member's_sign": {"agree": 18, "disagree": 0}, "on_each_pair's_order": {"agree": 148, "disagree": 1, "too_close_to_tell": 4}, "mean_difference": 0.0894, "mean_absolute_difference_as_percent_of_the_mean_size": 2.0, "mean_absolute_difference_in_changes_between_members_as_percent_of_their_mean_size": 9.5}, "RPBE against r²SCAN+rVV10": {"on_each_member's_sign": {"agree": 18, "disagree": 0}, "on_each_pair's_order": {"agree": 123, "disagree": 26, "too_close_to_tell": 4}, "mean_difference": -2.27, "mean_absolute_difference_as_percent_of_the_mean_size": 46.2, "mean_absolute_difference_in_changes_between_members_as_percent_of_their_mean_size": 94.3}}}, {"quantity": "the energy of the whole removal from this site, in eV", "methods_and_checks": ["A model of a step in thermal atomic layer etching. Materials and reagents are varied systematically, so this pair needn't be a known or workable etch. Each value is the energy of its equation's right side less the left, so a large positive one is a very unfavourable step. What isn't in square brackets is a gas. Each gas is the one written molecule, though some would condense or form dimers, as those of Al and Ga do strongly. Plane-wave PAW DFT, with no zero-point terms. Learned potentials proposed the structures, r²SCAN+rVV10 converged them, and any other method is a single point on those. RPBE has no dispersion term, so can put a state that dispersion binds, as it does a large adsorbed molecule, far too high. This sort missed our check against the temperatures at which chlorosilanes and TiCl₄ begin to etch fluoride powders, which tests only an order. Over 17 cases, the energy of an atom's whole removal from one flat face in r²SCAN+rVV10 put 28 of 38 like pairs (74%) in the measured order, where the mark was 75% and chance gives 50%. Those cases rest on seven slabs, and no other ligand or sort of surface was tested. With two or more ligands on the atom, one search alone can miss a far lower form. "], "members": [{"member": "Br", "note": "[surface] + 3 HBr → [vacancy] + ScBr₃ + 3 HF. In r²SCAN+rVV10 the vacancy can heal by 0.5 eV. Its own record lists a doubt.", "r²SCAN+rVV10": 5.33, "HSE06-D3(BJ)": 5.62, "rev-vdW-DF2": 5.25, "RPBE": 5.01, "ωB97M-V": 5.44}, {"member": "CF₃COO", "note": "[surface] + 3 CF₃COOH → [vacancy] + Sc(CF₃COO)₃ + 3 HF. In r²SCAN+rVV10 the vacancy can heal by 0.5 eV. Its own record lists a doubt.", "r²SCAN+rVV10": 4.65, "HSE06-D3(BJ)": 5.15, "rev-vdW-DF2": 4.61, "RPBE": 4.8, "ωB97M-V": 4.68}, {"member": "CH₃", "note": "[surface] + 3 CH₄ → [vacancy] + Sc(CH₃)₃ + 3 HF. In r²SCAN+rVV10 the vacancy can heal by 0.5 eV. Its own record lists a doubt.", "r²SCAN+rVV10": 13.19, "HSE06-D3(BJ)": 13.31, "rev-vdW-DF2": 12.79, "RPBE": 12.49, "ωB97M-V": 13.01}, {"member": "CH₃COO", "note": "[surface] + 3 CH₃COOH → [vacancy] + Sc(CH₃COO)₃ + 3 HF. In r²SCAN+rVV10 the vacancy can heal by 0.5 eV. Its own record lists a doubt.", "r²SCAN+rVV10": 4.45, "HSE06-D3(BJ)": 4.95, "rev-vdW-DF2": 4.42, "RPBE": 4.64, "ωB97M-V": 4.47}, {"member": "Cl", "note": "[surface] + 3 HCl → [vacancy] + ScCl₃ + 3 HF. In r²SCAN+rVV10 the vacancy can heal by 0.5 eV. Its own record lists a doubt.", "r²SCAN+rVV10": 5.43, "HSE06-D3(BJ)": 5.75, "rev-vdW-DF2": 5.31, "RPBE": 5.08, "ωB97M-V": 5.5}, {"member": "C₂H₅", "note": "[surface] + 3 C₂H₆ → [vacancy] + Sc(C₂H₅)₃ + 3 HF. In r²SCAN+rVV10 the vacancy can heal by 0.5 eV. Its own record lists a doubt.", "r²SCAN+rVV10": 13.03, "HSE06-D3(BJ)": 13.29, "rev-vdW-DF2": 12.64, "RPBE": 12.7, "ωB97M-V": 13.06}, {"member": "HCOO", "note": "[surface] + 3 HCOOH → [vacancy] + Sc(HCOO)₃ + 3 HF. In r²SCAN+rVV10 the vacancy can heal by 0.5 eV. Its own record lists a doubt.", "r²SCAN+rVV10": 4.66, "HSE06-D3(BJ)": 5.16, "rev-vdW-DF2": 4.63, "RPBE": 4.82, "ωB97M-V": 4.67}, {"member": "I", "note": "[surface] + 3 HI → [vacancy] + ScI₃ + 3 HF. In r²SCAN+rVV10 the vacancy can heal by 0.5 eV. Its own record lists a doubt.", "r²SCAN+rVV10": 5.66, "HSE06-D3(BJ)": 5.88, "rev-vdW-DF2": 5.6, "RPBE": 5.34, "ωB97M-V": 5.82}, {"member": "Me₂amd", "note": "[surface] + 3 H(Me₂amd) → [vacancy] + Sc(Me₂amd)₃ + 3 HF. In r²SCAN+rVV10 the vacancy can heal by 0.5 eV. Its own record lists a doubt.", "r²SCAN+rVV10": 6.12, "HSE06-D3(BJ)": 6.4, "rev-vdW-DF2": 5.95, "RPBE": 6.4, "ωB97M-V": 6.06}, {"member": "NH₂", "note": "[surface] + 3 NH₃ → [vacancy] + Sc(NH₂)₃ + 3 HF. In r²SCAN+rVV10 the vacancy can heal by 0.5 eV. Its own record lists a doubt.", "r²SCAN+rVV10": 9.22, "HSE06-D3(BJ)": 9.49, "rev-vdW-DF2": 8.83, "RPBE": 8.67, "ωB97M-V": 9.13}, {"member": "NMe₂", "note": "[surface] + 3 HNMe₂ → [vacancy] + Sc(NMe₂)₃ + 3 HF. In r²SCAN+rVV10 the vacancy can heal by 0.5 eV. Its own record lists a doubt.", "r²SCAN+rVV10": 9.14, "HSE06-D3(BJ)": 9.45, "rev-vdW-DF2": 8.73, "RPBE": 8.85, "ωB97M-V": 9.22}, {"member": "OCH₃", "note": "[surface] + 3 CH₃OH → [vacancy] + Sc(OCH₃)₃ + 3 HF. In r²SCAN+rVV10 the vacancy can heal by 0.5 eV. Its own record lists a doubt.", "r²SCAN+rVV10": 6.66, "HSE06-D3(BJ)": 7.04, "rev-vdW-DF2": 6.32, "RPBE": 6.29, "ωB97M-V": 6.68}, {"member": "OH", "note": "[surface] + 3 H₂O → [vacancy] + Sc(OH)₃ + 3 HF. In r²SCAN+rVV10 the vacancy can heal by 0.5 eV. Its own record lists a doubt.", "r²SCAN+rVV10": 6.95, "HSE06-D3(BJ)": 7.34, "rev-vdW-DF2": 6.63, "RPBE": 6.55, "ωB97M-V": 6.87}, {"member": "OiPr", "note": "[surface] + 3 iPrOH → [vacancy] + Sc(OiPr)₃ + 3 HF. In r²SCAN+rVV10 the vacancy can heal by 0.5 eV. Its own record lists a doubt.", "r²SCAN+rVV10": 6.65, "HSE06-D3(BJ)": 6.98, "rev-vdW-DF2": 6.3, "RPBE": 6.34, "ωB97M-V": 6.64}, {"member": "SCH₃", "note": "[surface] + 3 CH₃SH → [vacancy] + Sc(SCH₃)₃ + 3 HF. In r²SCAN+rVV10 the vacancy can heal by 0.5 eV. Its own record lists a doubt.", "r²SCAN+rVV10": 7.84, "HSE06-D3(BJ)": 8.12, "rev-vdW-DF2": 7.62, "RPBE": 7.62, "ωB97M-V": 8.04}, {"member": "acac", "note": "[surface] + 3 Hacac → [vacancy] + Sc(acac)₃ + 3 HF. In r²SCAN+rVV10 the vacancy can heal by 0.5 eV. Its own record lists a doubt.", "r²SCAN+rVV10": 3.76, "HSE06-D3(BJ)": 4.2, "rev-vdW-DF2": 3.8, "RPBE": 4.18, "ωB97M-V": 3.58}, {"member": "acnac", "note": "[surface] + 3 Hacnac → [vacancy] + Sc(acnac)₃ + 3 HF. In r²SCAN+rVV10 the vacancy can heal by 0.5 eV. Its own record lists a doubt.", "r²SCAN+rVV10": 4.7, "HSE06-D3(BJ)": 5.09, "rev-vdW-DF2": 4.69, "RPBE": 5.14, "ωB97M-V": 4.56}, {"member": "dmae", "note": "[surface] + 3 Hdmae → [vacancy] + Sc(dmae)₃ + 3 HF. In r²SCAN+rVV10 the vacancy can heal by 0.5 eV. Its own record lists a doubt.", "r²SCAN+rVV10": 4.91, "HSE06-D3(BJ)": 5.48, "rev-vdW-DF2": 4.81, "RPBE": 5.88, "ωB97M-V": 4.91}, {"member": "tfac", "note": "[surface] + 3 Htfac → [vacancy] + Sc(tfac)₃ + 3 HF. In r²SCAN+rVV10 the vacancy can heal by 0.5 eV. Its own record lists a doubt.", "r²SCAN+rVV10": 3.6, "HSE06-D3(BJ)": 4.05, "rev-vdW-DF2": 3.66, "RPBE": 4.08, "ωB97M-V": 3.41}], "agreement": {"margin": 0.03, "all methods but RPBE": {"on_each_member's_sign": {"agree": 19, "disagree": 0}, "on_each_pair's_order": {"agree": 165, "disagree": 4, "too_close_to_tell": 2}}, "all methods": {"on_each_member's_sign": {"agree": 19, "disagree": 0}, "on_each_pair's_order": {"agree": 158, "disagree": 12, "too_close_to_tell": 1}}, "HSE06-D3(BJ) against r²SCAN+rVV10": {"on_each_member's_sign": {"agree": 19, "disagree": 0}, "on_each_pair's_order": {"agree": 166, "disagree": 2, "too_close_to_tell": 3}, "mean_difference": 0.358, "mean_absolute_difference_as_percent_of_the_mean_size": 5.4, "mean_absolute_difference_in_changes_between_members_as_percent_of_their_mean_size": 4.5}, "rev-vdW-DF2 against r²SCAN+rVV10": {"on_each_member's_sign": {"agree": 19, "disagree": 0}, "on_each_pair's_order": {"agree": 169, "disagree": 0, "too_close_to_tell": 2}, "mean_difference": -0.177, "mean_absolute_difference_as_percent_of_the_mean_size": 2.8, "mean_absolute_difference_in_changes_between_members_as_percent_of_their_mean_size": 6.5}, "ωB97M-V against r²SCAN+rVV10": {"on_each_member's_sign": {"agree": 19, "disagree": 0}, "on_each_pair's_order": {"agree": 165, "disagree": 4, "too_close_to_tell": 2}, "mean_difference": -0.0105, "mean_absolute_difference_as_percent_of_the_mean_size": 1.3, "mean_absolute_difference_in_changes_between_members_as_percent_of_their_mean_size": 4.4}, "RPBE against r²SCAN+rVV10": {"on_each_member's_sign": {"agree": 19, "disagree": 0}, "on_each_pair's_order": {"agree": 160, "disagree": 9, "too_close_to_tell": 2}, "mean_difference": -0.0563, "mean_absolute_difference_as_percent_of_the_mean_size": 5.8, "mean_absolute_difference_in_changes_between_members_as_percent_of_their_mean_size": 16.4}}}, {"quantity": "the energy of the whole removal from the bulk crystal, in eV", "methods_and_checks": ["A model of a step in thermal atomic layer etching. Materials and reagents are varied systematically, so this pair needn't be a known or workable etch. Each value is the energy of its equation's right side less the left, so a large positive one is a very unfavourable step. What isn't in square brackets is a gas. Each gas is the one written molecule, though some would condense or form dimers, as those of Al and Ga do strongly. Plane-wave PAW DFT, with no zero-point terms. Learned potentials proposed the structures, r²SCAN+rVV10 converged them, and any other method is a single point on those. RPBE has no dispersion term, so can put a state that dispersion binds, as it does a large adsorbed molecule, far too high. This sort missed our check against the temperatures at which chlorosilanes and TiCl₄ begin to etch fluoride powders, which tests only an order. Over 17 cases, the energy of an atom's whole removal from one flat face in r²SCAN+rVV10 put 28 of 38 like pairs (74%) in the measured order, where the mark was 75% and chance gives 50%. Those cases rest on seven slabs, and no other ligand or sort of surface was tested. With two or more ligands on the atom, one search alone can miss a far lower form. "], "members": [{"member": "Br", "note": "[Sc's share of the crystal] + 3 HBr → ScBr₃ + 3 HF. Its own record lists a doubt.", "r²SCAN+rVV10": 4.05, "HSE06-D3(BJ)": 3.79, "rev-vdW-DF2": 3.74, "RPBE": 2.92, "ωB97M-V": 4.14}, {"member": "CF₃COO", "note": "[Sc's share of the crystal] + 3 CF₃COOH → Sc(CF₃COO)₃ + 3 HF. Its own record lists a doubt.", "r²SCAN+rVV10": 3.37, "HSE06-D3(BJ)": 3.32, "rev-vdW-DF2": 3.1, "RPBE": 2.7, "ωB97M-V": 3.38}, {"member": "CH₃", "note": "[Sc's share of the crystal] + 3 CH₄ → Sc(CH₃)₃ + 3 HF. Its own record lists a doubt.", "r²SCAN+rVV10": 11.91, "HSE06-D3(BJ)": 11.48, "rev-vdW-DF2": 11.28, "RPBE": 10.4, "ωB97M-V": 11.71}, {"member": "CH₃COO", "note": "[Sc's share of the crystal] + 3 CH₃COOH → Sc(CH₃COO)₃ + 3 HF. Its own record lists a doubt.", "r²SCAN+rVV10": 3.17, "HSE06-D3(BJ)": 3.12, "rev-vdW-DF2": 2.91, "RPBE": 2.55, "ωB97M-V": 3.17}, {"member": "Cl", "note": "[Sc's share of the crystal] + 3 HCl → ScCl₃ + 3 HF. Its own record lists a doubt.", "r²SCAN+rVV10": 4.16, "HSE06-D3(BJ)": 3.92, "rev-vdW-DF2": 3.79, "RPBE": 2.99, "ωB97M-V": 4.2}, {"member": "C₂H₅", "note": "[Sc's share of the crystal] + 3 C₂H₆ → Sc(C₂H₅)₃ + 3 HF. Its own record lists a doubt.", "r²SCAN+rVV10": 11.75, "HSE06-D3(BJ)": 11.46, "rev-vdW-DF2": 11.13, "RPBE": 10.61, "ωB97M-V": 11.75}, {"member": "HCOO", "note": "[Sc's share of the crystal] + 3 HCOOH → Sc(HCOO)₃ + 3 HF. Its own record lists a doubt.", "r²SCAN+rVV10": 3.38, "HSE06-D3(BJ)": 3.33, "rev-vdW-DF2": 3.12, "RPBE": 2.73, "ωB97M-V": 3.37}, {"member": "I", "note": "[Sc's share of the crystal] + 3 HI → ScI₃ + 3 HF. Its own record lists a doubt.", "r²SCAN+rVV10": 4.38, "HSE06-D3(BJ)": 4.05, "rev-vdW-DF2": 4.09, "RPBE": 3.25, "ωB97M-V": 4.52}, {"member": "Me₂amd", "note": "[Sc's share of the crystal] + 3 H(Me₂amd) → Sc(Me₂amd)₃ + 3 HF. Its own record lists a doubt.", "r²SCAN+rVV10": 4.84, "HSE06-D3(BJ)": 4.57, "rev-vdW-DF2": 4.44, "RPBE": 4.31, "ωB97M-V": 4.76}, {"member": "NH₂", "note": "[Sc's share of the crystal] + 3 NH₃ → Sc(NH₂)₃ + 3 HF. Its own record lists a doubt.", "r²SCAN+rVV10": 7.94, "HSE06-D3(BJ)": 7.66, "rev-vdW-DF2": 7.32, "RPBE": 6.58, "ωB97M-V": 7.83}, {"member": "NMe₂", "note": "[Sc's share of the crystal] + 3 HNMe₂ → Sc(NMe₂)₃ + 3 HF. Its own record lists a doubt.", "r²SCAN+rVV10": 7.86, "HSE06-D3(BJ)": 7.62, "rev-vdW-DF2": 7.22, "RPBE": 6.75, "ωB97M-V": 7.92}, {"member": "OCH₃", "note": "[Sc's share of the crystal] + 3 CH₃OH → Sc(OCH₃)₃ + 3 HF. Its own record lists a doubt.", "r²SCAN+rVV10": 5.38, "HSE06-D3(BJ)": 5.21, "rev-vdW-DF2": 4.81, "RPBE": 4.2, "ωB97M-V": 5.38}, {"member": "OH", "note": "[Sc's share of the crystal] + 3 H₂O → Sc(OH)₃ + 3 HF. Its own record lists a doubt.", "r²SCAN+rVV10": 5.67, "HSE06-D3(BJ)": 5.51, "rev-vdW-DF2": 5.12, "RPBE": 4.46, "ωB97M-V": 5.57}, {"member": "OiPr", "note": "[Sc's share of the crystal] + 3 iPrOH → Sc(OiPr)₃ + 3 HF. Its own record lists a doubt.", "r²SCAN+rVV10": 5.37, "HSE06-D3(BJ)": 5.15, "rev-vdW-DF2": 4.79, "RPBE": 4.24, "ωB97M-V": 5.34}, {"member": "SCH₃", "note": "[Sc's share of the crystal] + 3 CH₃SH → Sc(SCH₃)₃ + 3 HF. Its own record lists a doubt.", "r²SCAN+rVV10": 6.56, "HSE06-D3(BJ)": 6.29, "rev-vdW-DF2": 6.11, "RPBE": 5.53, "ωB97M-V": 6.73}, {"member": "acac", "note": "[Sc's share of the crystal] + 3 Hacac → Sc(acac)₃ + 3 HF. Its own record lists a doubt.", "r²SCAN+rVV10": 2.48, "HSE06-D3(BJ)": 2.37, "rev-vdW-DF2": 2.29, "RPBE": 2.09, "ωB97M-V": 2.28}, {"member": "acnac", "note": "[Sc's share of the crystal] + 3 Hacnac → Sc(acnac)₃ + 3 HF. Its own record lists a doubt.", "r²SCAN+rVV10": 3.42, "HSE06-D3(BJ)": 3.26, "rev-vdW-DF2": 3.18, "RPBE": 3.05, "ωB97M-V": 3.26}, {"member": "dmae", "note": "[Sc's share of the crystal] + 3 Hdmae → Sc(dmae)₃ + 3 HF. Its own record lists a doubt.", "r²SCAN+rVV10": 3.63, "HSE06-D3(BJ)": 3.64, "rev-vdW-DF2": 3.3, "RPBE": 3.79, "ωB97M-V": 3.6}, {"member": "tfac", "note": "[Sc's share of the crystal] + 3 Htfac → Sc(tfac)₃ + 3 HF. Its own record lists a doubt.", "r²SCAN+rVV10": 2.33, "HSE06-D3(BJ)": 2.21, "rev-vdW-DF2": 2.15, "RPBE": 1.99, "ωB97M-V": 2.11}], "agreement": {"margin": 0.03, "all methods but RPBE": {"on_each_member's_sign": {"agree": 19, "disagree": 0}, "on_each_pair's_order": {"agree": 165, "disagree": 4, "too_close_to_tell": 2}}, "all methods": {"on_each_member's_sign": {"agree": 19, "disagree": 0}, "on_each_pair's_order": {"agree": 158, "disagree": 12, "too_close_to_tell": 1}}, "HSE06-D3(BJ) against r²SCAN+rVV10": {"on_each_member's_sign": {"agree": 19, "disagree": 0}, "on_each_pair's_order": {"agree": 166, "disagree": 2, "too_close_to_tell": 3}, "mean_difference": -0.194, "mean_absolute_difference_as_percent_of_the_mean_size": 3.6, "mean_absolute_difference_in_changes_between_members_as_percent_of_their_mean_size": 4.4}, "rev-vdW-DF2 against r²SCAN+rVV10": {"on_each_member's_sign": {"agree": 19, "disagree": 0}, "on_each_pair's_order": {"agree": 169, "disagree": 0, "too_close_to_tell": 2}, "mean_difference": -0.408, "mean_absolute_difference_as_percent_of_the_mean_size": 7.6, "mean_absolute_difference_in_changes_between_members_as_percent_of_their_mean_size": 6.5}, "ωB97M-V against r²SCAN+rVV10": {"on_each_member's_sign": {"agree": 19, "disagree": 0}, "on_each_pair's_order": {"agree": 165, "disagree": 4, "too_close_to_tell": 2}, "mean_difference": -0.0332, "mean_absolute_difference_as_percent_of_the_mean_size": 1.6, "mean_absolute_difference_in_changes_between_members_as_percent_of_their_mean_size": 4.4}, "RPBE against r²SCAN+rVV10": {"on_each_member's_sign": {"agree": 19, "disagree": 0}, "on_each_pair's_order": {"agree": 160, "disagree": 9, "too_close_to_tell": 2}, "mean_difference": -0.869, "mean_absolute_difference_as_percent_of_the_mean_size": 16.6, "mean_absolute_difference_in_changes_between_members_as_percent_of_their_mean_size": 16.3}}}]}